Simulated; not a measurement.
{"formula": "BaPtTaO6", "space_group": "P312", "property": "magnetic ground state among collinear orders", "method": {"name": "r²SCAN", "program": "dft", "known_error": "On oxides and halides that come out as metals without a U in our tests, it told rightly whether a magnet has a net moment or is an antiferromagnet in 25 of 44, and gave moments to 32 of 38 that have no magnetic order. Its competing phases and elements may have used any of our builds. Put on one zero, their energies agreed within 0.13 meV per atom in nine of ten, but about one magnetic run in fifty ended in another state."}, "notes": ["The moments are spins alone, and a site's is that within a sphere whose radius is about 0.4 of its atom's shortest bond.", "The values with spin–orbit coupling rest on a further run, with no atom moved and the spins started along c. All the others leave it out.", "Without a U, r²SCAN can turn an insulating oxide or halide with moments into a metal.", "The magnetic orders were compared without spin–orbit coupling, which is strong on Pt, and can change which is lowest.", "r²SCAN can give a metal moments that are too large, or that the real one lacks, and can choose the wrong order."], "caution": "Some of these results are doubtful; see the notes after them.", "structure": {"cell": {"a": 5.31, "c": 5.761}, "sites": [["Ba", "1a", 0, 0, 0], ["Pt", "1d", "1/3", "2/3", 0.5], ["Ta", "1f", "2/3", "1/3", 0.5], ["O", "6l", 0.3823, -0.0009, 0.6915]], "relaxed_in": "r²SCAN", "starting_structure": "a calculated one from the Alexandria database"}, "values": {"magnetic_order": "ferromagnetic", "kind_of_order_is_decided_in_this_method": false, "net_moment_μB_per_formula_unit": 1.0, "magnetisation_T": 0.083, "site_moments_μB": {"Pt": 0.32, "O": [0.15, 0.08, 0.04]}, "spin_polarisation_at_fermi_level_percent": -97, "whole_band_gap_of_the_insulating_spin_eV": 2.68, "with_spin_orbit": {"sizes_of_spin_moments_μB": {"Pt": 0.26}, "net_spin_moment_μB_per_formula_unit": 0.78}, "without_it_on_the_same_k_points": {"sizes_of_spin_moments_μB": {"Pt": 0.32}, "net_spin_moment_μB_per_formula_unit": 1.0}, "list_of_orders": [{"order": "spins opposed in none of the Pt–Pt pairs at 5.29 Å and all at 5.76 Å", "energy_meV_per_magnetic_atom": -0.3}, {"order": "parallel spins", "energy_meV_per_magnetic_atom": 0}, {"order": "spins opposed in half of the Pt–Pt pairs at 5.29 Å and none at 5.76 Å", "energy_meV_per_magnetic_atom": 8.7}, {"order": "spins opposed in all of the Pt–Pt pairs at 5.29 Å and all at 5.76 Å", "energy_meV_per_magnetic_atom": 12.9}]}, "ground_state": {"method": "r²SCAN", "program": "dft", "energy_above_hull_meV_per_atom": 113}, "notes_on_the_results": {"notes": ["By their coarse meshes of k-points, the list's energies can be several meV off.", "The polarisation is averaged over about 0.1 eV, and is negative since it favours the minority spin.", "The magnetic order is undecided, since the lowest states are too close to rank with confidence. One of them has opposed spins and no net moment, and the values are for another.", "This is the lowest state found from 18 collinear starts. The list's distances and energies, per Pt, are from rougher runs with fewer k-points, on one structure close to the final one. With the two compared states relaxed and with the full k-points, the best other state lies 0.3 meV per Pt higher. The list leaves out further states, from +16.6 up.", "A distortion to a lower symmetry strains the crystal by up to 1.0% and shifts atoms by up to 0.04 Å, which is averaged out in the structure that is given. Before that averaging, Pt has 6 O (2 at 1.96, 2 at 1.99 and 2 at 2.01 Å).", "It is a half-metal, with its gap in the majority spin.", "Spin–orbit coupling takes the ground state's density of states at the Fermi level from 0.15 to 0.25 per eV per atom."]}}